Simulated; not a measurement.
{"formula": "BiBO3", "space_group": "P2_1/c", "property": "point defect", "of": {"defect": "interstitial H"}, "method": {"name": "DD-RSH-CAM supercell at one k-point, with the atoms held where r²SCAN left them after a search in PBEsol, and corrected for its size", "program": "VASP 6.6.1, with our DFT code for the band gap and the permittivities, and pydefect 0.10.1 for the correction", "known_error": "Hydrogen's levels were 0.13 eV from measured ones on average in eight semiconductors, though in wide gaps it came out deep where a shallow state is also seen."}, "notes": ["Charges from +1 to −1 were calculated, in a supercell of 80 atoms whose images lie 10.1 Å apart. There, at one mean-value k-point, away from Γ, VASP relaxed twelve defect structures with PBEsol, and then, with r²SCAN, the best at each charge that the defect held. A relaxation stops, often at its first step in the second functional, once it is predicted to gain under 4 meV more in the first or 8 meV in the second, and that gain is counted. One that runs out of steps may have up to 50 meV left. The size correction (after Kumagai and Oba) uses a static permittivity of 12 to 24 by axis.", "Only its likeliest places were calculated, so a lower one may have been missed. Only the nearest neighbours are listed, so longer bonds may be left out.", "In our tests on nine oxides of Zn, Cd or main-group metals, DD-RSH-CAM's gap was always wider than the measured one, by 0.7 eV on average. So this gap may be too wide, and levels may lie nearer one edge or both than is given.", "The remaining notes are on the crystal's structure and ground state.", "With spin–orbit coupling a gap in r²SCAN is usually too narrow, so it needn't be nearer the real one than the gap without."], "values": {"host_band_gap_eV": 5.38, "stable_charges": [1, -1], "transition_levels": [{"charges": "+1/-1", "above_valence_band_eV": 3.7, "below_conduction_band_eV": 1.68}]}, "structure": {"cell": {"a": 6.616, "b": 5.052, "c": 8.321, "beta": 109.25}, "sites": [["Bi", "4e", 0.2414, 0.2395, 0.1237], ["B", "4e", 0.2895, 0.7472, 0.8878], ["O", "4e", 0.1651, 0.6229, 0.4663], ["O", "4e", 0.2614, 0.0223, 0.363], ["O", "4e", 0.4296, 0.615, 0.3281]], "relaxed_in": "r²SCAN", "starting_structure": "a measured one from the Crystallography Open Database"}, "ground_state": {"method": "r²SCAN", "program": "our DFT code", "energy_above_hull_meV_per_atom": 0, "magnetic_order": "none"}, "notes_on_the_results": {"notes": ["VASP then ran DD-RSH-CAM on three of the defect's structures and on the perfect cell, with the atoms held. Those are the states that were stable in r²SCAN or might become so, and the hybrid hasn't tested any other charge. The valence-band top is the perfect cell's highest level, moved by r²SCAN's step from its k-point to the true top, and the gap of 5.4 eV is DD-RSH-CAM's by our DFT code. These values leave out spin–orbit coupling, which narrows the ground state's gap by 0.46 eV. DD-RSH-CAM's share of exact exchange falls from 100% at short range to 24% at long range, which is the inverse of the crystal's electronic permittivity, and is half way between at 0.4 Å.", "As the Fermi level rises through the gap, the defect's charge goes from +1 to −1. (+1/−1) lies 3.70 eV above the valence-band top and 1.68 eV below the conduction-band bottom. It takes more than one electron at once (negative U), and there the charge 0 lies 0.54 eV higher.", "Counting from the valence-band top, the study from r²SCAN's energies, in HSE06's gap of 4.4 eV, has (+1/−1) at 2.74 eV. That puts (+1/−1) 1.69 eV below HSE06's conduction-band bottom.", "At a charge of +1, it has 2 O at 1.10 to 1.34 Å. At a charge of −1, it has 1 B at 1.28 Å.", "The remaining notes are on the crystal's structure and ground state.", "Without spin–orbit coupling, a wide gap in r²SCAN of an oxide of Bi is typically within about 10% of the measured edge of absorption."]}, "run_times": {"this_property": ["Our DFT code, r²SCAN DFPT permittivity and Born charges with their ground state (20 atoms, 36 k-points, further k-points of its own for the field's response): 17 s on 16 vCPUs (AMD EPYC).", "Our DFT code, RPA@r²SCAN dielectric matrix at one q-point with its ground state (20 atoms, 2 k-points, 1,095 empty bands, 150 eV screening cutoff): 17 s on 16 vCPUs (AMD EPYC).", "Our DFT code, DD-RSH-CAM single point (20 atoms, 24 k-points): 59 s on 16 vCPUs (AMD EPYC).", "Our DFT code, DD-RSH-CAM's screened stand-in single point with band energies (20 atoms, 24 k-points, bands at 3 k-points): 43 s on 16 vCPUs (AMD EPYC).", "Our DFT code, r²SCAN single point, 2 runs (20 atoms): 7 s (36 k-points) and 19 s (150 k-points) on 4 vCPUs.", "Our DFT code, HSE06 single point with band energies (20 atoms, 24 k-points, bands at 3 k-points): 1.8 min on 16 vCPUs (Intel Xeon).", "Our DFT code, r²SCAN single point with band energies (20 atoms, 72 k-points, bands at 4 k-points): 21 s on 4 vCPUs (AMD EPYC).", "Our DFT code, r²SCAN DFPT Γ-point phonons, permittivity and Born charges with their ground state (20 atoms, 36 k-points, further k-points of its own for the field's response): 41 s on 16 vCPUs (AMD EPYC).", "pydefect, finite-size charge corrections, 15 runs: 2 to 4 s each on 4 vCPUs (AMD EPYC), summing to 37 s.", "Its runs, timed or not, include those on the perfect crystal, and the semilocal search for the defect's structures."]}}